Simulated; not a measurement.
{"formula": "V14CrIr", "space_group": "Cmmm", "property": "electric field gradients and quadrupole couplings", "method": {"name": "r²SCAN", "program": "dft", "known_error": "These runs use the DFT code's usual PAW data, as the ground state did."}, "notes": ["The gradients are for atoms at rest. Vzz is the tensor's principal value of largest size. A coupling is the size of eQVzz/h, for the isotope's tabulated quadrupole moment Q (Stone, IAEA, INDC(NDS)-0833, 2021). A site's number counts its element's sites in the structure's order.", "Spin–orbit coupling is left out, which can move the gradients at and beside Ir. In our tests it moved some heavy elements' by next to nothing, and Bi's in Bi₂Se₃ by over half.", "The gradients are those of the magnetic state, whose order, uneven filling of the orbitals or slight distortion can give a site a gradient or an asymmetry that the structure's symmetry forbids. Where it makes a site's atoms differ, the largest is given. An NQR line leaves out the hyperfine field of that order, which would split it.", "The remaining notes are on the crystal's structure and ground state.", "r²SCAN can give a metal moments that are too large, or that the real one lacks, and can choose the wrong order."], "caution": "Some of these results are doubtful; see the notes after them.", "structure": {"cell": {"a": 5.934, "b": 8.425, "c": 8.423}, "sites": [["V", "2a", 0, 0, 0], ["V", "2b", 0.5, 0, 0], ["V", "4e", 0.25, 0.25, 0], ["V", "4f", 0.25, 0.25, 0.5], ["V", "8n", 0, 0.2507, 0.2478], ["V", "8o", 0.2551, 0, 0.2511], ["Cr", "2c", 0.5, 0, 0.5], ["Ir", "2d", 0, 0, 0.5]], "relaxed_in": "r²SCAN", "starting_structure": "a guess, made by putting other elements into another crystal's structure, and relaxing or resizing it with learned potentials"}, "values": {"sites": {"V1": {"Vzz_1e21_V_per_m2": 0.02}, "V2": {"Vzz_1e21_V_per_m2": 0.6, "asymmetry": 0.57, "isotope": "51V", "quadrupole_coupling_size_MHz": 0.76, "highest_NQR_line_MHz": 0.157}, "V3": {"Vzz_1e21_V_per_m2": -0.54, "asymmetry": 0.27, "isotope": "51V", "quadrupole_coupling_size_MHz": 0.682, "highest_NQR_line_MHz": 0.145}, "V4": {"Vzz_1e21_V_per_m2": -0.88, "asymmetry": 0.15, "isotope": "51V", "quadrupole_coupling_size_MHz": 1.11, "highest_NQR_line_MHz": 0.238}, "V5": {"Vzz_1e21_V_per_m2": 1.31, "asymmetry": 0.26, "isotope": "51V", "quadrupole_coupling_size_MHz": 1.64, "highest_NQR_line_MHz": 0.35}, "V6": {"Vzz_1e21_V_per_m2": -0.76, "asymmetry": 0.43, "isotope": "51V", "quadrupole_coupling_size_MHz": 0.956, "highest_NQR_line_MHz": 0.201}, "Cr": {"Vzz_1e21_V_per_m2": 3.74, "asymmetry": 0.01, "isotope": "53Cr", "quadrupole_coupling_size_MHz": 13.6, "highest_NQR_line_MHz": 6.78}, "Ir": {"Vzz_1e21_V_per_m2": 3.13, "asymmetry": 0.89, "Vzz_axis": "along a", "isotope": "191Ir", "quadrupole_coupling_size_MHz": 61.7, "highest_NQR_line_MHz": 34.7}}}, "ground_state": {"method": "r²SCAN", "program": "dft", "energy_above_hull_meV_per_atom": null, "magnetic_order": "ferrimagnetic"}, "notes_on_the_results": {"notes": ["At Ir, a coarser mesh of k-points changes the gradient by 6%.", "By Löwdin's projections in the DFT code, Ir's d orbitals hold 7.88 electrons, and dxy + dx²−y² − (dxz + dyz)/2 − dz² is +0.03, with z along the axis of Vzz. These counts move charge from anions to cations, so they compare only between sites with like neighbours, and to about 0.03 electron. A positive imbalance makes Vzz more positive, but uneven p orbitals, which aren't counted, often outweigh it.", "The gradient at Ir is less sure than the known error says.", "At V1, V2, V3, V4, V5, V6 and Cr, a coarser mesh of k-points may change the gradient by up to a quarter, or by 0.04 × 10²¹ V/m² where it is small.", "At V1 the asymmetry comes out as 0.41, and 51V's coupling and highest NQR line as 0.026 and 0.005 MHz. Only Vzz is given as a value, and it shows only that the gradient is near zero, since in a metal so small a one may be mostly the k-mesh's noise.", "Where the asymmetry is near 1, Vzz's sign and axis say little.", "The remaining notes are on the crystal's structure and ground state.", "We don't give the energy above the hull, which is in doubt."]}, "run_times": {"this_property": ["r²SCAN single point with electric field gradients (16 atoms, 960 k-points, spin-polarised): 7.1 min on 16 vCPUs (Intel Xeon).", "r²SCAN single point with electric field gradients on a coarser k-mesh as a check (16 atoms, 420 k-points, spin-polarised): 2.2 min on 16 vCPUs (Intel Xeon).", "r²SCAN single point (16 atoms, 968 k-points, spin-polarised): 3.9 min on 16 vCPUs (AMD EPYC).", "Together these used 3.5 vCPU-hours."]}}